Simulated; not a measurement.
{"formula": "MnTiSe3", "space_group": "P2_1/m", "property": "refractive index and optical absorption", "method": {"name": "r²SCAN+rVV10 by independent particles, moved to HSE06's gap, without excitons, local fields, phonons or spin–orbit coupling", "program": "dft", "known_error": "We have no test on magnets, and in our tests on 54 other crystals with direct gaps over 1.2 eV, it missed the refractive index measured below the gap by 3% on average."}, "notes": ["HSE06 can hold up moments and open a false gap in a compound that is really a metal, as many with one d electron or a mixed valence are.", "The onsets share the error of HSE06's gap. In our tests on 44 magnetic insulators of 3d metals, HSE06 missed the measured gap, mostly an edge of absorption, by 0.7 eV on average, and was usually too wide.", "The remaining notes are on the crystal's structure and ground state.", "Without a U, the gap in r²SCAN+rVV10 of a compound with moments on an open d shell can be several times too narrow.", "r²SCAN+rVV10 can choose the wrong magnetic order, or give one to a crystal that really has none."], "caution": "Some of these results are doubtful; see the notes after them.", "structure": {"cell": {"a": 6.441, "b": 3.667, "c": 9.453, "beta": 102.85}, "sites": [["Mn", "2e", 0.1368, 0.25, 0.1823], ["Ti", "2e", 0.3275, 0.25, 0.8036], ["Se", "2e", 0.5278, 0.25, 0.3259], ["Se", "2e", 0.7385, 0.25, 0.0038], ["Se", "2e", 0.9754, 0.25, 0.661]], "relaxed_in": "r²SCAN+rVV10", "starting_structure": "a calculated one from the Alexandria database"}, "values": {"refractive_index_at_long_wavelengths": 3.53, "electronic_permittivity": 12.5, "refractive_index_at_589_nm": 4.2, "refractive_index_at_589_nm_by_polarisation": {"at 24° from c": 3.66, "along b": 4.35, "at 11° from a": 4.59}, "birefringence_at_long_wavelengths": 0.623, "birefringence_at_589_nm": 0.924, "abbe_number": null, "onset_of_direct_absorption_at_1_per_μm_eV": 1.14, "onset_above_band_gap_eV": 0.2, "onset_of_direct_absorption_at_10_per_μm_eV": 1.67, "direct_absorption_at_589_nm_per_μm": 31, "efficiency_of_an_ideal_solar_cell_0.5_μm_thick_by_direct_absorption_percent": 27.0}, "ground_state": {"method": "r²SCAN+rVV10", "program": "dft", "energy_above_hull_meV_per_atom": 84, "magnetic_order": "antiferromagnetic"}, "notes_on_the_results": {"notes": ["Every transition is moved up by 0.61 eV, which makes the least direct gap 0.94 eV, as in HSE06. That is also its band gap.", "The transition across r²SCAN+rVV10's least direct gap is weak: its Kane energy 2|p|²/m is 0.02 eV, as a mean over polarisations. The first transition at that point whose mean Kane energy is 1 eV or more lies 1.46 eV higher.", "Some polarisation reaches 1 per μm at 0.98 eV, and at 1.20 eV all of them do, a spread of 0.22 eV. The first polarisation lies at 48° from a and the last at 6° from c, 49° apart.", "Up to 8 eV, the mean ε₂, smoothed by 0.1 eV, has peaks of 13 at 2.3 eV and 11 at 4.5 eV.", "Light of 589 nm lies above the direct gap, so the index there is the real part of a complex one, which we haven't tested and which can change fast with the wavelength. The mean index doesn't rise from 656 nm to 486, where it is 4.12 and 3.38, so it has no Abbe number.", "Sunlight (AM1.5G) offers 51.2 mA/cm² above the band gap of 0.94 eV, of which a film 500 nm thick on a mirror, with no reflection at its front, absorbs 44.8. With only the radiative loss of a perfect absorber with that gap, a film's efficiency would be 27.0%. That is as uncertain as the absorption near the edge.", "The shift exceeds the gap that it corrects, so the strength of the absorption near the edge is uncertain. Where that absorption is strong, the index is uncertain too, even at long wavelengths. In a magnet one shift for all transitions is crude, and those within an ion's own shell, which colour many such crystals, are missing. Local fields would lower the index and the absorption most for light polarised perpendicular to its layers. In our tests on four layered semiconductors, that index less the one within the layers was 0.2 to 0.6 too high, so a large birefringence may be half the real one, and a small one many times too small or of the wrong sign."]}, "run_times": {"this_property": ["HSE06 single point with band energies (20 atoms, 18 k-points, bands at 7 k-points, spin-polarised): 82 s on 16 vCPUs (AMD EPYC).", "PBEsol+U single point (20 atoms, 6 k-points, spin-polarised): 8 s on 4 vCPUs (AMD EPYC).", "HSE06 single point (20 atoms, 18 k-points, spin-polarised): 36 s on 16 vCPUs (AMD EPYC).", "r²SCAN+rVV10 single point with independent-particle optics (20 atoms, 216 k-points, 108-point k-mesh for the optics, 272 bands, k·p interpolation between the k-points, spin-polarised): 2.3 min on 16 vCPUs (AMD EPYC).", "r²SCAN+rVV10 single point with independent-particle optics (20 atoms, 216 k-points, 1 k-point for the optics, 65 empty bands, spin-polarised): 2.0 min on 16 vCPUs (AMD EPYC).", "Together these used 1.7 vCPU-hours."]}}